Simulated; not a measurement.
{"formula": "NdIr5", "space_group": "P6/mmm", "property": "orbital make-up of the electronic states", "method": {"name": "r²SCAN, with Löwdin's projections of the states", "program": "our DFT code", "known_error": "In our tests on 61 crystals, our DFT code and VASP agreed within 0.05 eV on a centre and 1 point on a share nine times in ten, but another choice of orbitals often changes a share by 10 to 60% of itself, and typically moves a centre by 0.1 eV, or by 0.3 for an early metal's d and 0.7 for a metal's p."}, "notes": ["Our DFT code projects the states on free atoms' orbitals, made orthogonal by Löwdin's method, and our own script averages over energy, so counts and shares are approximate.", "A shell's centre is the mean energy of the middle 80% of its filled states, over all its element's atoms, and its marks are the means around their 10% and 90% points. Its count includes its share of the bonds, so a formally empty shell has one too.", "Energies are from the Fermi level, and states are counted down to −12 eV, or −17 for Nd 5d. A shell may have gaps between its marks, so its centre is a mean and needn't be a level. Weight in a distant band can pull a mark far out, and the centre too.", "Densities of states are of both spins, and are converged to about 5%, except beside narrow peaks and in dips. Those at the Fermi level are averaged over about 0.1 eV, so beside a steep edge they take in its tail.", "The rest of the states lies in shells that aren't named, such as most elements' outer s, or in no orbital, as between the atoms. Most metals' empty p shells aren't projected on, so their neighbours' counts and shares take in part of that weight.", "The d shell of Nd is wide enough to take in part of the neighbours' states, so its weight in the filled states and at the Fermi level can be too high.", "These states are calculated without spin–orbit coupling, which would split Ir 5d.", "The remaining notes are on the crystal's structure and ground state.", "Nd is calculated as trivalent, with its 4f electrons held in the core, so their moment and levels are left out. Its PAW file is pslibrary's, regenerated with an added f projector that was set by agreement with VASP.", "The ground state's values with spin–orbit coupling are our DFT code's without it, plus the changes that VASP finds in r²SCAN, since our DFT code can't add it with our PAW files that hold 4f electrons in the core."], "structure": {"cell": {"a": 5.314, "c": 4.306}, "sites": [["Nd", "1a", 0, 0, 0], ["Ir", "2c", "1/3", "2/3", 0], ["Ir", "3g", 0.5, 0, 0.5]], "relaxed_in": "r²SCAN", "starting_structure": "a measured one from the Crystallography Open Database"}, "values": {"filled_shells": {"Nd 5d": {"electrons_per_atom": 2.2, "centre_eV": -2.88, "lower_mark_eV": -5.9, "upper_mark_eV": -0.6}, "Ir 5d": {"electrons_per_atom": 7.9, "centre_eV": -3.06, "lower_mark_eV": -5.7, "upper_mark_eV": -0.5}}, "states_at_the_fermi_level_per_eV_per_atom": 1.22, "mean_states_per_eV_per_atom_in_ranges_from_the_fermi_level": {"−1.5 to 0 eV": 1.34, "−0.3 to 0 eV": 1.51, "0 to 0.3 eV": 0.91, "0 to 1.5 eV": 0.67}, "shares_at_the_fermi_level_percent": {"Ir 5d": 86, "Nd 5d": 5, "the rest": 9}, "states_at_the_fermi_level_per_eV_per_atom_of_its_element": {"Nd 5d": 0.36, "Ir 5d": 1.26}}, "ground_state": {"method": "r²SCAN", "program": "our DFT code", "energy_above_hull_meV_per_atom": 91, "magnetic_order_without_4f_moments": "none"}, "notes_on_the_results": {"notes": ["Within 1.5 eV of the Fermi level the density of states, per eV and atom and averaged over about 0.1 eV, is highest (1.77) at −0.75 eV. It stays above half of that from −1.13 to +0.13 eV. Within 1.5 eV of the Fermi level it is lowest (0.45) at +0.95 eV."]}, "run_times": {"this_property": ["Our DFT code, r²SCAN single point with density of states (6 atoms, 8×8×8 k-mesh, 2,940-point k-mesh for the density of states): 26 s on 4 vCPUs (AMD EPYC)."]}}